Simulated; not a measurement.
{"series": "Films of Zr2Al (space group I4/mcm) with diffuse faces", "what_changes": "the face and the current's direction", "about": "These values are gathered from the members' own records, and the series may have further members that aren't given here. A pair of members is compared in the methods that have both. The methods disagree on it if two put it in opposite orders, each by more than any stated margin, and it's otherwise too close to tell if one is within that margin. Signs are counted likewise. A percentage is null where the mean size is within the margin. Agreement between methods doesn't show that they're right.", "quantities": [{"quantity": "the resistivity at 10 nm and 295 K, in µΩ cm", "methods_and_checks": ["Plane-wave PAW DFT, on perfect crystals, each at its functional's own 0 K lattice. Each film or square line is a flawless single crystal at 295 K, with the bulk's bands, and with walls that are assumed to scatter every electron diffusely. Grain boundaries, liners, surface states and confinement are left out, so the narrowest widths only show that model's limit. It's solved in the relaxation-time approximation, in which each state takes the transport time of the nearest patch of the Fermi surface in the bulk's full Boltzmann solution for scattering by phonons. A mean is over 192 evenly spread orientations, as for long grains in series. This model passed its lab check on elemental metals' films. With diffuse faces the main method differed from 16 measured rises in resistivity of thin single-crystal films, of 6 elemental metals and nearly all from one laboratory, by 39% on average (12 too low), where our limit for passing is 50%, and gave about half of the one magnet's. It differed from 12 less certain values by a factor of 1.5 on average. An earlier study of this model missed a stricter limit on more films. Lines are unchecked. No compound has a firm check. The indices count a conventional cell whose a, b and c are 6.83, 6.83 and 5.41 Å."], "members": [{"member": "(001), with the current along [100]", "r²SCAN": 57.1, "PBEsol": 65.7, "RPBE": 65.7, "r²SCAN with spin–orbit coupling": 57.6}, {"member": "(001), with the current at right angles to [100]", "r²SCAN": 57.1, "PBEsol": 65.7, "RPBE": 65.7, "r²SCAN with spin–orbit coupling": 57.6}, {"member": "(100), with the current along [001]", "r²SCAN": 34.4, "PBEsol": 39.1, "RPBE": 38.7, "r²SCAN with spin–orbit coupling": 34.5}, {"member": "(100), with the current at right angles to [001]", "r²SCAN": 59.6, "PBEsol": 66.7, "RPBE": 67.2, "r²SCAN with spin–orbit coupling": 60.0}, {"member": "(110), with the current along [001]", "r²SCAN": 34.6, "PBEsol": 39.1, "RPBE": 38.8, "r²SCAN with spin–orbit coupling": 34.7}, {"member": "(110), with the current at right angles to [001]", "r²SCAN": 59.0, "PBEsol": 66.9, "RPBE": 67.0, "r²SCAN with spin–orbit coupling": 59.4}, {"member": "(101), with the current along [11-1]", "r²SCAN": 55.2, "PBEsol": 61.9, "RPBE": 62.1, "r²SCAN with spin–orbit coupling": 55.6}, {"member": "(101), with the current at right angles to [11-1]", "r²SCAN": 56.8, "PBEsol": 63.8, "RPBE": 64.1, "r²SCAN with spin–orbit coupling": 57.2}, {"member": "(111), with the current along [10-1]", "r²SCAN": 51.8, "PBEsol": 58.0, "RPBE": 58.2, "r²SCAN with spin–orbit coupling": 52.2}, {"member": "(111), with the current at right angles to [10-1]", "r²SCAN": 55.6, "PBEsol": 62.9, "RPBE": 63.1, "r²SCAN with spin–orbit coupling": 56.1}], "agreement": {"margin": 0.5, "all methods": {"on_each_member's_sign": {"agree": 10, "disagree": 0}, "on_each_pair's_order": {"agree": 39, "disagree": 0, "too_close_to_tell": 6}}, "PBEsol against r²SCAN": {"on_each_member's_sign": {"agree": 10, "disagree": 0}, "on_each_pair's_order": {"agree": 39, "disagree": 0, "too_close_to_tell": 6}, "mean_difference": 6.86, "mean_absolute_difference_as_percent_of_the_mean_size": 13.2, "mean_absolute_difference_in_changes_between_members_as_percent_of_their_mean_size": 17.3}, "RPBE against r²SCAN": {"on_each_member's_sign": {"agree": 10, "disagree": 0}, "on_each_pair's_order": {"agree": 39, "disagree": 0, "too_close_to_tell": 6}, "mean_difference": 6.94, "mean_absolute_difference_as_percent_of_the_mean_size": 13.3, "mean_absolute_difference_in_changes_between_members_as_percent_of_their_mean_size": 18.6}, "r²SCAN with spin–orbit coupling against r²SCAN": {"on_each_member's_sign": {"agree": 10, "disagree": 0}, "on_each_pair's_order": {"agree": 40, "disagree": 0, "too_close_to_tell": 5}, "mean_difference": 0.37, "mean_absolute_difference_as_percent_of_the_mean_size": 0.7, "mean_absolute_difference_in_changes_between_members_as_percent_of_their_mean_size": 1.6}}}]}